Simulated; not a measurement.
{"material": "amorphous Ti₇₁Nb₁₉Zn₁₀ oxide", "family": "optical oxide films and glasses", "design": {"base": "Ti", "second": "Zn", "second_percent": 10, "third": "Nb", "third_percent": 19, "fourth": null, "fourth_percent": 0}, "nominal_atomic_percent": {"Nb": 6.34, "O": 66.61, "Ti": 23.71, "Zn": 3.34}, "method": "One cell of this glass, which learned potentials quenched from the melt and DFT then relaxed. One cell's values scatter about the glass's. Springs kept the hot anions from pairing. So fast a quench leaves more disorder than a real glass has, and the composition may really crystallise or unmix. VASP then calculated the cells in r²SCAN+rVV10 at one k-point, without spin. A cell counts as relaxed if no force is over 0.15 eV/Å. A learned potential proposes how the ions follow a strain or a field, and directions in which it slides are pinned. That can leave one cell's modulus a fifth too high. The moduli are Voigt's averages, an upper bound. Neighbours are counted within 1.32 times the cation's usual distance to its three nearest anions, and their means are over the cations. The mean bond length averages each kind of bond's median. The formation energy is from the elements' crystals and molecules, whose runs had their own cutoff and k-meshes, with no correction. The electrons' responses are plain r²SCAN's. The spectrum is of independent electrons on a finer mesh, with the empty bands raised by HSE06's shift. Tauc's line is fitted where α is 30,000 to 200,000 per cm, and no gap is given where it ends well below the cells' lowest transitions. The index is at 633 nm, from ε∞ in a finite field, with that spectrum's dispersion.", "check_against_measurements": {"summary": "Against measurements on dense films and bulk glasses of oxides and oxynitrides, this method's mean error, and its root-mean-square error in a change, were: density 1% low and 5% (45 cases); Young's modulus 18% low and 21% (29 cases); index 1% high and 3% (34 cases); dielectric constant κ 3% low and 37% (76 cases); Tauc gap 13% low and 23% (31 cases, and 1 with no value). Over amorphous materials of all sorts, they were 1% high and 2% for 50 bond lengths, and 1% high and 13% for 53 coordination numbers. No formation energy or thermal conductivity was compared.", "properties": {"density": {"bar": "met", "least_change_taken_as_resolved": "12%"}, "Young's modulus": {"bar": "missed, with an error in a change of 21% (23% among films), against a bar of 11% and 64% for predicting no change", "least_change_taken_as_resolved": "26%"}, "refractive index": {"bar": "missed, with an error in a change of 4.1% among films, against a bar of 3.5% and 19% for predicting no change", "least_change_taken_as_resolved": "7%"}, "dielectric constant κ": {"bar": "missed, with an error in a change of 37% (45% among films), against a bar of 15% and 90% for predicting no change", "least_change_taken_as_resolved": "57%"}, "Tauc gap": {"bar": "missed, with an error in a change of 23%, against a bar of 9% and 39% for predicting no change", "least_change_taken_as_resolved": "26%"}, "mean bond length": {"bar": "missed, with an error in a change of 2.7% among films, against a bar of 2% and 22% for predicting no change", "least_change_taken_as_resolved": "4%"}, "mean coordination number": {"bar": "missed, with an error in a change of 13% (15% among films), against a bar of 10% and 69% for predicting no change", "least_change_taken_as_resolved": "17%"}}}, "atoms_in_the_cell": {"Nb": 6, "O": 64, "Ti": 23, "Zn": 3}, "density_g_per_cm3": 4.371, "youngs_modulus_gpa": 150.328, "mean_coordination": 5.75, "mean_bond_length_angstrom": 1.956, "formation_energy_ev_per_atom": -3.111, "bulk_modulus_gpa": 122.088, "shear_modulus_gpa": 58.051, "failures": [], "structure_from_the_learned_potential": {"cubic_cell_side_angstrom": 10.297, "positions_angstrom": {"Nb": [[5.459, 3.75, 0.711], [9.784, 8.52, 8.772], [1.721, 0.077, 7.26], [8.558, 1.625, 3.615], [2.323, 9.266, 4.0], [7.567, 4.234, 7.985]], "O": [[6.548, 7.459, 6.55], [9.005, 0.118, 8.884], [3.753, 4.177, 6.756], [0.528, 1.475, 7.792], [8.229, 5.816, 3.561], [8.488, 2.557, 7.448], [2.97, 2.326, 0.245], [3.521, 7.906, 3.304], [3.121, 5.409, 4.253], [10.115, 9.506, 6.877], [2.77, 6.773, 0.639], [9.524, 5.099, 1.368], [0.804, 4.354, 6.85], [0.293, 6.868, 9.727], [9.957, 9.174, 0.367], [1.935, 8.41, 5.842], [1.395, 4.422, 9.702], [7.177, 2.675, 4.443], [7.078, 3.348, 9.738], [4.486, 4.081, 9.342], [9.744, 3.519, 3.879], [0.367, 8.969, 4.013], [5.933, 5.176, 4.922], [5.438, 7.439, 1.369], [6.065, 3.421, 7.087], [8.274, 7.984, 1.97], [5.442, 1.982, 1.1], [4.121, 4.558, 1.756], [9.759, 2.499, 10.124], [2.158, 3.269, 4.948], [9.126, 4.748, 9.054], [0.44, 6.158, 4.803], [7.302, 0.041, 6.551], [4.425, 7.36, 8.758], [5.928, 9.394, 8.7], [8.291, 2.466, 1.84], [8.238, 5.139, 6.412], [10.087, 7.042, 7.331], [9.534, 1.348, 5.246], [1.597, 8.904, 8.49], [2.327, 2.157, 2.76], [3.623, 9.732, 7.412], [6.843, 4.955, 1.398], [2.005, 0.541, 5.366], [2.743, 1.845, 8.069], [7.44, 0.098, 3.81], [4.514, 3.017, 3.875], [3.804, 6.779, 6.169], [0.494, 7.071, 2.195], [6.536, 5.702, 8.639], [7.377, 0.267, 0.518], [3.626, 0.282, 3.476], [8.087, 7.862, 8.932], [1.857, 9.427, 2.075], [2.186, 6.15, 7.849], [1.392, 4.705, 2.315], [5.232, 9.463, 5.483], [8.534, 7.952, 5.179], [1.114, 0.893, 0.319], [5.398, 1.441, 8.639], [4.583, 1.711, 6.093], [4.153, 9.898, 0.74], [6.347, 7.519, 3.885], [9.595, 0.397, 2.333]], "Ti": [[8.568, 3.791, 0.565], [6.338, 7.478, 8.316], [4.306, 2.814, 7.899], [3.155, 7.772, 7.479], [6.936, 9.15, 5.028], [5.742, 0.375, 10.182], [0.041, 7.791, 5.582], [10.003, 8.73, 2.162], [2.648, 0.925, 1.429], [2.489, 5.124, 6.031], [7.042, 6.783, 2.271], [9.215, 0.779, 0.491], [5.399, 0.091, 7.125], [8.944, 0.888, 7.16], [3.805, 8.109, 1.429], [0.377, 5.447, 8.26], [7.461, 6.259, 5.24], [10.017, 5.177, 3.318], [5.751, 3.376, 5.208], [2.9, 4.052, 3.054], [1.025, 5.952, 0.833], [1.439, 2.417, 9.537], [3.305, 1.78, 4.598]], "Zn": [[0.299, 2.964, 5.605], [3.46, 5.7, 9.399], [4.619, 6.705, 4.441]]}}, "structure_relaxed_by_dft": {"cubic_cell_side_angstrom": 10.303, "positions_angstrom": {"Nb": [[5.461, 3.75, 0.699], [9.789, 8.508, 8.769], [1.76, 0.085, 7.283], [8.574, 1.653, 3.587], [2.321, 9.258, 4.001], [7.551, 4.213, 8.008]], "O": [[6.556, 7.45, 6.572], [9.056, 0.119, 8.86], [3.647, 4.155, 6.821], [0.528, 1.522, 7.711], [8.249, 5.814, 3.595], [8.42, 2.527, 7.461], [2.911, 2.382, 0.319], [3.53, 7.929, 3.245], [3.132, 5.395, 4.257], [10.132, 9.495, 6.861], [2.79, 6.78, 0.624], [9.54, 5.142, 1.391], [0.783, 4.369, 6.852], [0.287, 6.878, 9.738], [9.957, 9.161, 0.363], [1.949, 8.386, 5.82], [1.414, 4.461, 9.7], [7.184, 2.627, 4.517], [7.096, 3.333, 9.764], [4.477, 4.058, 9.351], [9.757, 3.511, 3.894], [0.358, 8.988, 4.043], [5.93, 5.164, 4.923], [5.504, 7.436, 1.328], [6.015, 3.476, 7.104], [8.301, 8.004, 2.02], [5.408, 1.977, 1.075], [4.157, 4.576, 1.77], [9.781, 2.5, 10.205], [2.147, 3.27, 4.947], [9.133, 4.725, 9.064], [0.47, 6.163, 4.817], [7.319, 0.009, 6.545], [4.425, 7.335, 8.758], [5.926, 9.401, 8.698], [8.234, 2.567, 1.914], [8.241, 5.121, 6.436], [10.068, 7.038, 7.339], [9.551, 1.343, 5.246], [1.604, 8.92, 8.491], [2.306, 2.166, 2.785], [3.647, 9.707, 7.389], [6.874, 4.962, 1.385], [2.041, 0.519, 5.381], [2.759, 1.763, 8.147], [7.467, 0.094, 3.795], [4.515, 3.009, 3.884], [3.824, 6.75, 6.163], [0.526, 7.131, 2.2], [6.555, 5.699, 8.705], [7.393, 0.312, 0.489], [3.613, 0.286, 3.433], [8.082, 7.886, 8.957], [1.779, 9.504, 2.117], [2.16, 6.184, 7.827], [1.4, 4.744, 2.339], [5.244, 9.478, 5.454], [8.534, 7.941, 5.173], [1.147, 0.848, 0.244], [5.416, 1.435, 8.622], [4.581, 1.72, 6.108], [4.13, 9.898, 0.726], [6.344, 7.504, 3.88], [9.591, 0.44, 2.299]], "Ti": [[8.566, 3.84, 0.6], [6.336, 7.461, 8.341], [4.291, 2.804, 7.886], [3.178, 7.767, 7.46], [6.961, 9.154, 4.998], [5.742, 0.372, 10.159], [0.028, 7.814, 5.596], [10.015, 8.786, 2.182], [2.657, 0.912, 1.435], [2.451, 5.15, 6.017], [7.087, 6.77, 2.283], [9.233, 0.745, 0.413], [5.424, 0.092, 7.097], [8.973, 0.891, 7.111], [3.874, 8.09, 1.386], [0.369, 5.449, 8.274], [7.44, 6.235, 5.279], [10.034, 5.181, 3.351], [5.751, 3.355, 5.216], [2.908, 4.044, 3.036], [1.034, 6.0, 0.859], [1.42, 2.412, 9.561], [3.279, 1.78, 4.563]], "Zn": [[0.311, 2.944, 5.642], [3.409, 5.666, 9.375], [4.611, 6.707, 4.413]]}}, "run_times": ["melt and quench on the learned potential PET-MAD-S 1.6 (with VASP's single points, to correct its pressure), 6 runs (96 to 99 atoms): 5,757 to 5,937 s each on 4 vCPUs (AMD EPYC, Intel Xeon).", "r²SCAN+rVV10 relaxation in VASP, 6 runs (96 to 99 atoms): 673 to 10,641 s each on 16 vCPUs (AMD EPYC, Intel Xeon).", "r²SCAN response to a field in VASP, 4 runs (96 to 99 atoms): 1,346 to 3,009 s each on 16 vCPUs (AMD EPYC).", "r²SCAN+rVV10 force constants in VASP, 4 runs (96 to 99 atoms): 1,057 to 1,667 s each on 16 vCPUs (AMD EPYC, Intel Xeon).", "r²SCAN+rVV10 elastic constants in VASP, 6 runs (96 to 99 atoms): 2,626 to 6,649 s each on 16 vCPUs (AMD EPYC, Intel Xeon).", "HSE06 levels in VASP, 4 runs (96 to 99 atoms): 331 to 391 s each on 16 vCPUs (AMD EPYC, Intel Xeon).", "r²SCAN optical spectrum in VASP, 4 runs (96 to 99 atoms): 653 to 876 s each on 16 vCPUs (AMD EPYC)."]}